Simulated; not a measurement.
{"material": "amorphous Mo₅₄B₃₀Ti₁₀W₆", "nominal_atomic_percent": {"B": 30.0, "Mo": 54.0, "Ti": 10.0, "W": 6.0}, "how_its_cells_were_made": "The learned potential PET-MAD-S 1.6 cooled 6 melts of about 100 atoms (starting temperature 3900 to 4200 K) at 110 to 120 K/ps, with its pressure corrected to DFT's, to 45% of their starting temperature, and then to 300 K in a few ps. VASP, in r²SCAN at one k-point, without spin, then relaxed each glass's atoms and volume at 0 K. So fast a quench leaves more disorder than a real glass has, and the composition may really crystallise or unmix.", "cell": "Number 5 of 6. One cell's values scatter about the glass's.", "atoms_in_the_cell": {"B": 30, "Mo": 54, "Ti": 10, "W": 6}, "structure": {"method": "A learned potential's quench, relaxed in r²SCAN by VASP.", "cubic_cell_side_angstrom": 10.956, "positions_angstrom": {"B": [[6.64, 10.33, 9.93], [9.27, 5.5, 10.72], [3.39, 4.93, 6.73], [2.19, 10.49, 2.84], [1.03, 6.2, 4.27], [2.14, 4.64, 10.66], [5.29, 7.42, 0.05], [6.08, 3.58, 3.91], [1.68, 7.33, 8.78], [2.72, 9.63, 10.95], [8.18, 7.01, 8.35], [0.71, 1.04, 5.61], [3.63, 3.63, 7.79], [3.3, 1.89, 8.02], [4.89, 6.58, 9.44], [7.24, 0.89, 9.18], [3.04, 9.39, 1.69], [0.0, 3.45, 1.94], [3.69, 8.22, 4.91], [6.52, 8.35, 6.58], [9.33, 9.49, 4.78], [8.55, 6.78, 0.87], [4.72, 3.07, 1.12], [0.35, 1.45, 7.33], [4.94, 2.41, 7.7], [9.82, 9.93, 8.89], [5.91, 3.69, 10.7], [10.75, 6.55, 3.16], [6.51, 8.84, 2.82], [5.7, 0.48, 4.73]], "Mo": [[9.23, 0.73, 5.64], [4.05, 1.26, 5.88], [0.08, 8.01, 5.08], [6.31, 8.26, 8.89], [2.12, 0.1, 7.58], [9.82, 5.51, 5.12], [3.84, 2.96, 9.97], [4.37, 9.98, 3.52], [1.01, 4.1, 3.86], [5.85, 7.43, 4.57], [4.46, 5.29, 0.38], [2.23, 10.15, 5.13], [6.67, 1.23, 6.81], [1.35, 3.13, 8.75], [2.65, 0.59, 9.96], [5.17, 3.9, 5.81], [0.84, 9.87, 1.13], [2.15, 8.23, 6.87], [10.71, 3.63, 10.77], [6.54, 0.26, 2.33], [0.01, 0.93, 9.92], [9.15, 7.98, 9.97], [9.33, 5.03, 2.01], [3.01, 5.6, 8.83], [8.07, 3.1, 10.2], [7.84, 10.0, 7.84], [2.17, 3.06, 6.12], [4.26, 7.42, 2.42], [10.7, 10.15, 6.84], [10.59, 3.25, 6.29], [8.74, 7.68, 3.24], [8.73, 10.86, 10.65], [0.53, 1.34, 1.65], [5.94, 1.39, 0.09], [0.44, 6.01, 9.92], [10.59, 7.7, 1.21], [4.88, 9.62, 0.37], [7.43, 5.16, 4.19], [5.62, 4.45, 8.54], [4.55, 6.95, 6.93], [7.4, 1.88, 4.2], [8.96, 2.03, 1.42], [0.12, 10.49, 3.85], [7.36, 8.71, 0.66], [7.07, 5.89, 10.29], [2.23, 1.6, 3.88], [1.69, 5.69, 1.93], [6.64, 6.52, 2.04], [8.59, 7.74, 6.02], [9.38, 5.09, 8.38], [2.44, 3.22, 1.43], [4.76, 2.02, 3.19], [4.99, 0.32, 8.65], [9.8, 2.64, 3.8]], "Ti": [[9.2, 1.76, 8.27], [3.11, 5.96, 4.79], [10.43, 7.66, 7.83], [3.62, 8.73, 9.02], [2.59, 7.41, 0.21], [6.87, 3.61, 1.81], [1.06, 5.61, 6.77], [8.04, 3.5, 6.32], [8.94, 10.29, 2.49], [3.49, 0.8, 1.34]], "W": [[1.89, 8.12, 3.23], [0.87, 9.21, 9.56], [6.94, 5.94, 6.97], [4.42, 4.67, 2.93], [7.15, 9.83, 4.88], [4.79, 9.69, 6.42]]}}, "density": {"method": "The volume that VASP's r²SCAN gave after the learned potential's quench.", "known_error": "Against 31 measured amorphous metals it was 3% high on average, and its root-mean-square error in a change was 9%.", "g_per_cm3": 8.95}, "resistivity": {"method": "Calculated by the Kubo–Greenwood formula, in r²SCAN without spin, by our plane-wave PAW DFT code, at 500 eV on a shifted 3×3×3 mesh. The formula's delta function is broadened to a half-width of 0.1 eV at 1/e of its height. The conductivity is averaged over the axes. The structure is VASP's relaxed one, with no thermal motion, so the temperature enters only by the Fermi function. Spin–orbit coupling, localisation beyond the cell, and a real sample's impurities, voids and surfaces are left out.", "known_error": "It narrowly missed our bar on 93 measured amorphous metals with under 40% of Mn, Fe and Co. It was about 10% low on average, and the root-mean-square error of the logarithm was 26% (32% among films), against 53% for one constant. By a split made afterwards, the 71 that are based on transition metals give 21% against 28%, with 83% of clearly different pairs in the right order, where our bar is 85%. All ten that measure over 300 µΩ cm came out at 0.4 to 0.7 of that. Only one of the 93 held nitrogen, and none was a boride or phosphide of an early transition metal.", "at_300_k_microohm_cm": 140.0, "at_other_broadenings_microohm_cm": {"0.05 eV": 156.0, "0.2 eV": 143.0, "0.4 eV": 143.0}, "notes_on_the_results": {"cautions": ["Among the checked alloys that were calculated at 100 to 200 µΩ cm, one constant did as well as this method (22%), so a small difference from another such alloy may not be real."]}}, "density_of_states": {"method": "Our sums over the same levels, in r²SCAN without spin, by our plane-wave PAW DFT code, each broadened by exp(−x²/s²) with s = 0.15 eV, and counting both spins.", "known_error": "It wasn't checked against measurements. A measured Sommerfeld coefficient is larger than the bare one, by the electrons' coupling to vibrations and spins.", "at_the_fermi_level_per_ev_and_atom": 0.55}, "run_times": ["r²SCAN ground state and Kubo–Greenwood sums in our DFT code (100 atoms): 165 s on 16 vCPUs (AMD EPYC)."]}